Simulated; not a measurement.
{"formula": "Ba2Ag3AuIn4", "space_group": "P-4m2", "property": "plasma frequency and Fermi velocity", "method": {"name": "r²SCAN", "program": "The DFT code and BoltzTraP2 26.3.1", "known_error": "In our tests on 28 metals, its plasma frequencies missed the measured ones by 13% in the median and were mostly too high, most of all in the magnets Fe and FeSn, at 1.7 and 2.6 times the measured."}, "notes": ["BoltzTraP2 interpolated the bands from 495 irreducible k-points. The sums over the Fermi surface are at 300 K, without spin–orbit coupling. The plasma frequency is Drude's, unscreened. All electrons are taken to have one mean free path λ, which isn't calculated. Correlations that make electrons heavier are left out."], "structure": {"cell": {"a": 4.832, "c": 11.51}, "sites": [["Ba", "2g", 0, 0.5, 0.2447], ["Ag", "1a", 0, 0, 0], ["Ag", "2g", 0, 0.5, 0.6344], ["Au", "1b", 0.5, 0.5, 0], ["In", "1c", 0.5, 0.5, 0.5], ["In", "1d", 0, 0, 0.5], ["In", "2g", 0, 0.5, 0.8802]], "relaxed_in": "r²SCAN", "starting_structure": "a calculated one from the Alexandria database"}, "values": {"plasma_frequency_eV": 4.29, "rms_fermi_velocity_1e5_m_per_s": 5.91, "resistivity_times_mean_free_path_1e-16_ohm_m2": 16.6, "lowest_plasma_frequency_eV": 2.55, "highest_plasma_frequency_eV": 4.94, "resistivity_times_mean_free_path_along_best_axis_1e-16_ohm_m2": 12.5, "resistivity_times_mean_free_path_along_worst_axis_1e-16_ohm_m2": 48.1}, "ground_state": {"method": "r²SCAN", "program": "dft", "energy_above_hull_meV_per_atom": 39, "magnetic_order": "none"}, "notes_on_the_results": {"notes": ["The plasma frequency is 4.94 eV in the ab plane and 2.55 along c, with a root mean square of 4.29. On their own k-mesh, these sums have 0.54 states per eV and atom at the Fermi level.", "The resistivity times λ is 12.5 × 10⁻¹⁶ Ω m² in the ab plane and 48.1 along c, with a harmonic mean of 16.6."]}, "run_times": {"this_property": ["r²SCAN single point with band energies (10 atoms, 192 k-points, bands at 40 k-points): 32 s on 4 vCPUs (AMD EPYC).", "r²SCAN single point with band energies, 6 runs (10 atoms, 192 k-points): from 20 s (bands at 90 k-points) to 54 s (bands at 320 k-points) on 16 vCPUs (AMD EPYC), summing to 3.8 min.", "BoltzTraP2, band interpolation and Boltzmann transport, 4 runs (10 atoms, 8 bands): from 4 s (40 irreducible k-points) to 5 s (495 irreducible k-points) on 4 vCPUs (AMD EPYC), summing to 19 s.", "Together these used 65 vCPU-minutes."]}}